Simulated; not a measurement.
{"formula": "CdZn3S4", "space_group": "P-43m", "property": "elastic stiffness", "method": {"name": "r²SCAN, from the stresses under strains of about 1% with the atoms relaxed, at 0 K", "program": "dft", "known_error": "In our tests of r²SCAN on semiconductors and insulators without moments, the bulk modulus was typically 6% from the measured one (167 crystals), and the shear modulus 4%, mostly too high (57)."}, "notes": ["The constants are the independent ones, in Voigt's notation.", "The first three moduli are a polycrystal's, as Hill's means of Reuss's and Voigt's bounds, and they give the sound speeds and the Debye temperature. The hydrostatic bulk modulus is a single crystal's, in the limit of zero pressure. The minimum conductivity is Cahill's estimate of what vibrations alone would carry in the same solid fully disordered, at high temperature, and isn't the crystal's.", "An elastically stable crystal can still have unstable vibrations.", "The remaining notes are on the crystal's structure and ground state.", "The gap in r²SCAN is typically 20 to 30% too narrow, by our tests."], "values": {"bulk_modulus_GPa": 73.2, "shear_modulus_GPa": 29.0, "young_modulus_GPa": 76.7, "poisson_ratio": 0.33, "elastically_stable": true, "elastic_constants_GPa": {"C11": 96.6, "C12": 61.4, "C44": 40.4}, "density_g_per_cm3": 4.33, "hydrostatic_bulk_modulus_GPa": 73.2, "bulk_modulus_bounds_GPa": [73.2, 73.2], "shear_modulus_bounds_GPa": [26.6, 31.3], "universal_anisotropy_index": 0.87, "bulk_over_shear_modulus": 2.53, "young_moduli_along_x_y_z_GPa": [48.9, 48.9, 48.9], "linear_compressibilities_along_x_y_z_per_TPa": [4.56, 4.56, 4.56], "longitudinal_sound_speed_km_per_s": 5.08, "transverse_sound_speed_km_per_s": 2.59, "mean_sound_speed_km_per_s": 2.9, "debye_temperature_K": 313, "minimum_lattice_thermal_conductivity_W_per_m_K": 0.75}, "structure": {"cell": {"a": 5.511}, "sites": [["Cd", "1a", 0, 0, 0], ["Zn", "3c", 0, 0.5, 0.5], ["S", "4e", 0.2625, 0.2625, 0.2625]], "relaxed_in": "r²SCAN", "starting_structure": "a calculated one from the Materials Project"}, "ground_state": {"method": "r²SCAN", "program": "dft", "energy_above_hull_meV_per_atom": 18, "magnetic_order": "none"}, "run_times": {"this_property": ["r²SCAN relaxation in a fixed cell for the elastic constants, 3 runs (8 atoms, 108 k-points): from 7 s (2 steps) to 22 s (5 steps) on 4 vCPUs (AMD EPYC), summing to 48 s."]}}